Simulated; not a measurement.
{"formula": "CaBi2O4", "space_group": "C2/m", "property": "infrared spectrum", "method": {"name": "r²SCAN+rVV10, from the harmonic vibrations at Γ and the Born charges, with the response to a field in r²SCAN", "program": "dft", "known_error": "In our tests of r²SCAN on 200 measured infrared and Raman lines of 41 crystals, half of the frequencies were within 1.6% and nine in ten within 7%, soft ones worst, but no intensity was compared with a measurement."}, "notes": ["By symmetry, the optical modes are 6Ag + 3Bg, seen in Raman spectra alone; and 3Au + 6Bu, seen in infrared spectra alone.", "Only a few kinds of bond are examined in naming a mode's motion, so it may also stretch others.", "The lines are at their harmonic, transverse frequencies. Stability away from Γ wasn't calculated. Intensities are areas, averaged over directions and for a mole of the formula as it's written. A relative one has the largest as 100, and is null where symmetry forbids the line. Brackets give the direction of the field that is absorbed. Only the main shares of the kinetic energy are given.", "The values leave out spin–orbit coupling.", "The remaining notes are on the crystal's structure and ground state.", "Without spin–orbit coupling, a wide gap in r²SCAN+rVV10 of an oxide of Bi is typically within about 10% of the measured edge of absorption."], "structure": {"cell": {"a": 11.121, "b": 3.51, "c": 6.598, "beta": 113.29}, "sites": [["Ca", "2a", 0, 0, 0], ["Bi", "4i", 0.2093, 0, 0.726], ["O", "4i", 0.1849, 0, 0.3251], ["O", "4i", 0.3677, 0, 0.0448]], "relaxed_in": "r²SCAN+rVV10", "starting_structure": "a calculated one from the Materials Project"}, "values": {"infrared_active_lines": 9, "strongest_line_cm-1": 260, "its_intensity_km_per_mol": 2071, "total_intensity_km_per_mol": 6031, "highest_polar_longitudinal_frequency_cm-1": 575, "lines": [{"frequency_cm-1": 64, "symmetry": "Bg", "relative_intensity": null, "raman_active": true, "kinetic_energy": "Bi 98%"}, {"frequency_cm-1": 104, "symmetry": "Ag", "relative_intensity": null, "raman_active": true, "kinetic_energy": "Bi 94%"}, {"frequency_cm-1": 106, "symmetry": "Bu (⊥ b)", "relative_intensity": 37, "raman_active": false, "kinetic_energy": "O 46%, Ca 36%, Bi 18%"}, {"frequency_cm-1": 116, "symmetry": "Au (∥ b)", "relative_intensity": 13, "raman_active": false, "kinetic_energy": "Ca 58%, O 25%, Bi 17%"}, {"frequency_cm-1": 137, "symmetry": "Ag", "relative_intensity": null, "raman_active": true, "kinetic_energy": "Bi 93%"}, {"frequency_cm-1": 250, "symmetry": "Bu (⊥ b)", "relative_intensity": 48, "raman_active": false, "kinetic_energy": "Ca 69%, O 30%"}, {"frequency_cm-1": 260, "symmetry": "Au (∥ b)", "relative_intensity": 100, "raman_active": false, "kinetic_energy": "O 65%, Ca 33%"}, {"frequency_cm-1": 290, "symmetry": "Bu (⊥ b)", "relative_intensity": 5, "raman_active": false, "kinetic_energy": "Ca 49%, O 40%"}, {"frequency_cm-1": 297, "symmetry": "Ag", "relative_intensity": null, "raman_active": true, "kinetic_energy": "O 96%"}, {"frequency_cm-1": 338, "symmetry": "Bu (⊥ b)", "relative_intensity": 47, "raman_active": false, "kinetic_energy": "O 72%, Ca 27%", "motion": "stretches Bi–O"}, {"frequency_cm-1": 341, "symmetry": "Bg", "relative_intensity": null, "raman_active": true, "kinetic_energy": "O 100%"}, {"frequency_cm-1": 383, "symmetry": "Au (∥ b)", "relative_intensity": 12, "raman_active": false, "kinetic_energy": "O 97%", "motion": "stretches Bi–O"}, {"frequency_cm-1": 402, "symmetry": "Ag", "relative_intensity": null, "raman_active": true, "kinetic_energy": "O 94%", "motion": "stretches Bi–O"}, {"frequency_cm-1": 405, "symmetry": "Bu (⊥ b)", "relative_intensity": 14, "raman_active": false, "kinetic_energy": "O 94%"}, {"frequency_cm-1": 414, "symmetry": "Bg", "relative_intensity": null, "raman_active": true, "kinetic_energy": "O 99%", "motion": "stretches Bi–O"}, {"frequency_cm-1": 449, "symmetry": "Ag", "relative_intensity": null, "raman_active": true, "kinetic_energy": "O 99%", "motion": "stretches Bi–O"}, {"frequency_cm-1": 479, "symmetry": "Ag", "relative_intensity": null, "raman_active": true, "kinetic_energy": "O 97%"}, {"frequency_cm-1": 514, "symmetry": "Bu (⊥ b)", "relative_intensity": 15, "raman_active": false, "kinetic_energy": "O 95%", "motion": "stretches Bi–O"}]}, "ground_state": {"method": "r²SCAN+rVV10", "program": "dft", "energy_above_hull_meV_per_atom": 24, "magnetic_order": "none"}, "notes_on_the_results": {"notes": ["The Born charges, as means over directions and each element's atoms, are 2.48 for Ca, 3.84 for Bi and −2.54 for O. A line's dipole needn't follow from the mean Born charges, since their principal values run from 1.62 to 3.51 for Ca, from 1.77 to 4.91 for Bi and from −3.43 to −1.46 for O.", "The remaining notes are on the crystal's structure and ground state.", "The crystal's relaxation began in space group C2/m with 14 atoms in the primitive cell, and ended within 0.03 Å of a smaller cell in that group.", "The crystal lies 24 meV per atom above another structure of this formula, one from the Materials Project in space group C2/c."]}, "run_times": {"this_property": ["r²SCAN+rVV10 finite-difference Γ-point phonons with their ground state (7 atoms, 120 k-points): 33 s on 16 vCPUs (AMD EPYC).", "r²SCAN DFPT permittivity and Born charges with their ground state (7 atoms, 120 k-points, further k-points of its own for the field's response): 10 s on 16 vCPUs (AMD EPYC).", "Together these used 11 vCPU-minutes."]}}